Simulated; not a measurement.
{"formula": "Ba3Fe2InO9", "space_group": "P-3m1", "property": "Bader charges", "method": {"name": "r²SCAN+U (U = 2.5 eV on Fe), with Bader's analysis of the density", "program": "our DFT code", "known_error": "In our tests on over 100 crystals, our DFT code's and VASP's mean charges of an element differed by 0.01 e in the median, and by about 0.3 e at most, in perchlorates, where our DFT code's match a calculation with all the electrons."}, "notes": ["A Bader charge is not an oxidation state: in a salt it's usually smaller, and in an alloy it also counts how the atoms share the space.", "Our own script averages the atoms' charges, and gives any maximum of the density on a bond between two like atoms of a non-metal or metalloid to those atoms.", "Electrons between the atoms, as in an electride, count as an atom's unless the density has a maximum there.", "The remaining notes are on the crystal's structure and ground state.", "r²SCAN+U can choose the wrong magnetic order, or give one to a crystal that really has none."], "caution": "The crystal's structure or ground state is in some doubt; see the notes after the results.", "structure": {"cell": {"a": 5.694, "c": 6.992}, "sites": [["Ba", "1a", 0, 0, 0], ["Ba", "2d", "1/3", "2/3", 0.3273], ["Fe", "2d", "1/3", "2/3", 0.8352], ["In", "1b", 0, 0, 0.5], ["O", "3e", 0.5, 0, 0], ["O", "6i", 0.1753, 0.8247, 0.6803]], "relaxed_in": "r²SCAN+U (U = 2.5 eV on Fe)", "starting_structure": "a calculated one from the Alexandria database"}, "values": {"mean_charges_e": {"Ba": 1.59, "Fe": 1.95, "In": 1.97, "O": -1.18}, "mean_basin_volumes_Å3": {"Ba": 20.7, "Fe": 6.9, "In": 10.8, "O": 12.2}}, "ground_state": {"method": "r²SCAN+U", "program": "our DFT code", "energy_above_hull_meV_per_atom": 49, "magnetic_order": "ferromagnetic"}, "notes_on_the_results": {"notes": ["The remaining notes are on the crystal's structure and ground state.", "The Fe ions lie on a symmetry axis and, by a rough count from the net moment, may have their d level partly filled, and no run started from a Jahn–Teller distortion that alternates from ion to ion. So r²SCAN+U could have missed a gap that needs such a distortion, or an order of the orbitals or charges.", "The crystal comes out as a metal with its U, which suits insulators: a U favours moments, and an order of charges or orbitals that would open a gap can be missed."]}, "run_times": {"this_property": ["Our DFT code, r²SCAN+U single point with Bader charges (15 atoms, 486 k-points, spin-polarised): 30 s on 16 vCPUs (AMD EPYC)."]}}